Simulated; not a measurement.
{"formula": "Ba2EuTaO6", "space_group": "R-3", "property": "orbital make-up of the electronic states", "method": {"name": "r²SCAN, with Löwdin's projections of the states", "program": "our DFT code", "known_error": "In our tests on 61 crystals, our DFT code and VASP agreed within 0.05 eV on a centre and 1 point on a share nine times in ten, but another choice of orbitals often changes a share by 10 to 60% of itself, and typically moves a centre by 0.1 eV, or by 0.3 for an early metal's d and 0.7 for a metal's p."}, "notes": ["Our DFT code projects the states on free atoms' orbitals, made orthogonal by Löwdin's method, and our own script averages over energy, so counts and shares are approximate.", "A shell's centre is the mean energy of the middle 80% of its filled states, over all its element's atoms, and its marks are the means around their 10% and 90% points. Its count includes its share of the bonds, so a formally empty shell has one too.", "What a shell has below the lowest energy that is counted, as in the 2s bands of N, O and F, is left out, so its count can be short.", "Energies are from the valence-band top, and states are counted down to −12 eV, or −17 for Ba 5p. A shell may have gaps between its marks, so its centre is a mean and needn't be a level. Weight in a distant band can pull a mark far out, and the centre too.", "The shares of the highest filled and the lowest empty state are means over any states that are degenerate with them. Those within 0.3 eV can differ, since a flatter band nearby can outweigh that state.", "The rest of the states lies in shells that aren't named, such as most elements' outer s, or in no orbital, as between the atoms. Most metals' empty p shells aren't projected on, so their neighbours' counts and shares take in part of that weight.", "The empty d shell of Ba is projected on for the shares, and not for the counts.", "The d shells of Ba and Eu are wide enough to take in part of the neighbours' states, so their weight in the filled states can be too high.", "These states are calculated without spin–orbit coupling, which would split Ba 5p, Eu 4f and Ta 5d.", "The remaining notes are on the crystal's structure and ground state.", "r²SCAN puts Eu's filled 4f levels too high, which narrows the gap of a compound of divalent Eu or closes it, and its volume can be 5% too small. It also binds trivalent Eu too weakly, by about 0.6 eV for each Eu atom beyond its usual error, in our test against measurement.", "Beside the open 4f shell of trivalent Ce, Eu or Yb, the gap in r²SCAN usually opens at the 4f levels, and was 4 to 8 times too narrow in our tests on five oxides.", "r²SCAN can choose the wrong magnetic order, or give one to a crystal that really has none."], "caution": "The crystal's structure or ground state is in some doubt; see the notes after the results.", "structure": {"cell": {"a": 6.053, "c": 14.617}, "sites": [["Ba", "6c", 0, 0, 0.2511], ["Eu", "3a", 0, 0, 0], ["Ta", "3b", 0, 0, 0.5], ["O", "18f", 0.0257, 0.4693, 0.2453]], "relaxed_in": "r²SCAN", "starting_structure": "a calculated one from the Materials Project"}, "values": {"filled_shells": {"Ba 5p": {"electrons_per_atom": 5.9, "centre_eV": -11.31, "lower_mark_eV": -11.5, "upper_mark_eV": -10.5}, "Eu 5d": {"electrons_per_atom": 1.4, "centre_eV": -2.98, "lower_mark_eV": -7.4, "upper_mark_eV": -1.6}, "Eu 4f": {"electrons_per_atom": 6.2, "centre_eV": -0.9, "lower_mark_eV": -2.0, "upper_mark_eV": -0.2}, "Ta 5d": {"electrons_per_atom": 2.4, "centre_eV": -3.74, "lower_mark_eV": -4.4, "upper_mark_eV": -3.2}, "O 2p": {"electrons_per_atom": 5.0, "centre_eV": -2.29, "lower_mark_eV": -4.1, "upper_mark_eV": -1.0}}, "shares_within_0.3_eV_of_the_valence_band_top_percent": {"Eu 4f": 74, "O 2p": 23, "Ta 5d": 1, "the rest": 2}, "shares_within_0.3_eV_of_the_conduction_band_bottom_percent": {"Eu 4f": 86, "O 2p": 12, "Ta 5d": 1, "the rest": 2}, "shares_of_the_highest_filled_state_percent": {"Eu 4f": 57, "O 2p": 39, "Ba 5d": 1, "the rest": 2}, "shares_of_the_lowest_empty_state_percent": {"Eu 4f": 93, "O 2p": 4, "Ta 5d": 1, "the rest": 2}, "other_spins_edge_below_the_valence_band_top_eV": 0.73, "other_spins_edge_above_the_conduction_band_bottom_eV": 3.05, "top_and_bottom_have_opposite_spins": false}, "ground_state": {"method": "r²SCAN", "program": "our DFT code", "energy_above_hull_meV_per_atom": 0, "magnetic_order": "ferromagnetic", "kind_of_order_is_decided_in_this_method": false}, "notes_on_the_results": {"notes": ["The highest energy at which Ba 5p holds most of the states is −11.09 eV, and the next band begins 6.60 eV above that.", "The remaining notes are on the crystal's structure and ground state.", "The crystal's relaxation began in space group I4/m with 10 atoms in the primitive cell, and didn't keep that symmetry.", "Its Eu has a moment of about 6 μB, which marks it as trivalent, or nearly so. The real trivalent ion has no moment in its ground state, since its orbital moment, which is left out here, cancels its spin. r²SCAN also puts its one empty majority-spin 4f level at or just above the Fermi level, which closes any real gap or makes it far too narrow."]}, "run_times": {"this_property": ["Our DFT code, r²SCAN single point with density of states, 2 runs (20 atoms, 108 k-points, 726-point k-mesh for the density of states, spin-polarised): 3.5 to 3.8 min each on 16 vCPUs (AMD EPYC).", "Of these, the runs added for the analysis of the shells (methods run: r²SCAN) used 61 vCPU-minutes.", "Of these, the runs added for the analysis of the band edges (methods run: r²SCAN) used 56 vCPU-minutes.", "A calculation may also rest on runs that weren't added for it."]}}